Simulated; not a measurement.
{"formula": "CaMoO4", "space_group": "I4_1/a", "property": "band gap", "method": {"name": "HSE06, without phonons or spin–orbit coupling, but for the values that name the coupling", "program": "dft", "known_error": "In our tests on 35 oxides of early transition metals to which it gave over 4 eV, HSE06's gap was always wider than the measured one, mostly an edge of absorption, by 1.0 eV on average."}, "caution": "The crystal's structure or ground state is in some doubt; see the notes after the results.", "values": {"band_gap_eV": 4.88, "gap_type": "direct", "valence_top_at": "Γ", "conduction_bottom_at": "Γ", "least_direct_gap_eV": 4.88, "band_gap_with_spin_orbit_eV": 4.88}, "measured": ["Measured: band gap 3.87 eV (powder, optical band gap).", "Measured: band gap 3.79 eV (tetragonal scheelite, powder, UV-vis diffuse reflectance).", "Measured: band gap 4.5 eV (tetragonal scheelite, single crystal, optical absorption)."], "structure": {"origin_choice": 2, "cell": {"a": 5.226, "c": 11.383}, "sites": [["Ca", "4a", 0, 0.25, 0.125], ["Mo", "4b", 0, 0.25, 0.625], ["O", "16f", 0.1506, 0.0075, 0.7097]], "relaxed_in": "r²SCAN", "starting_structure": "a measured one from the Crystallography Open Database"}, "ground_state": {"method": "r²SCAN", "program": "dft", "energy_above_hull_meV_per_atom": 0, "band_gap_eV": 3.8, "magnetic_order": "none"}, "notes_on_the_results": {"notes": ["Spin–orbit coupling doesn't change the gap in r²SCAN on this structure, and so is taken not to change HSE06's.", "The remaining notes are on the crystal's structure and ground state.", "Learned potentials relaxed some other structures of this formula and put them higher, and DFT didn't calculate them, so one may still be lower."]}, "run_times": {"this_property": ["HSE06 single point (12 atoms, 32 k-points): 10 s on 16 vCPUs (Intel Xeon).", "r²SCAN+SOC single point with band energies (12 atoms, 75 k-points, with a search for the band edges): 29 s on 16 vCPUs (Intel Xeon).", "Together these used 10 vCPU-minutes.", "Of these, the runs added for a study of the band edges with spin–orbit coupling used 7.7 vCPU-minutes."]}}